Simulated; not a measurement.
{"formula": "ScVO4", "space_group": "I4_1/amd", "property": "point defect", "of": {"defect": "Cl on O's site"}, "method": {"name": "r²SCAN supercell at one k-point, searched from several starting structures in PBEsol, relaxed in VASP, given its energies by single points in our DFT code, corrected for its size, and set against HSE06's band edges, with VASP's changes of energy in a larger supercell of 192 atoms", "program": "VASP 6.6.1 for the supercells' structures, with our DFT code for their energies, our DFT code for the band edges and the permittivity, and pydefect 0.10.1 for the correction", "known_error": "Twenty donors' levels were 0.15 eV from measured ones on average, but the seven deeper than 0.1 eV were 0.4 off and the worst 1.4; formation energies were 0.5 eV off for Schottky and Frenkel pairs, nearly all in halides, and a like calculation of neutral oxygen vacancies was 0.8 eV off; those tests had no larger supercell. All those tests but the oxygen vacancies' had VASP's energies for the supercells, and not our DFT code's. The cells weren't relaxed again in our DFT code, which would usually change the energies only slightly. A capture's relaxation and emission peak are more sensitive to that."}, "notes": ["Charges from +1 to −1 were calculated, in a supercell of 72 atoms whose images lie 9.6 Å apart. There, at one mean-value k-point, away from Γ, VASP relaxed seven defect structures with PBEsol, and then, with r²SCAN, the best at each charge that the defect held. A relaxation stops, often at its first step in the second functional, once it is predicted to gain under 4 meV more in the first or 8 meV in the second, and that gain is counted. One that runs out of steps may have up to 50 meV left. The size correction (after Kumagai and Oba) uses a static permittivity of 13 to 28 by axis.", "Only the nearest neighbours are listed, so longer bonds may be left out. In such a compound of V, HSE06's gap may be too wide as well as too narrow, and the levels' depths err with it. The edges' error also passes into the formation energies of charged states, and of those with a shallow or localised carrier.", "The remaining notes are on the crystal's structure and ground state.", "In our tests on thirteen oxides of pentavalent V, the gap in r²SCAN was from 13% narrower than the measured one to 30% wider, and more often wider."], "caution": "Some of these results are doubtful; see the notes after them.", "values": {"host_band_gap_eV": 4.16, "stable_charges": [1, 0], "further_charges_may_be_stable": true, "transition_levels": [{"charges": "+1/0", "above_valence_band_eV": 3.19, "below_conduction_band_eV": 0.98}], "formation_energy_with_fermi_level_at_valence_band_top_eV": {"+1": -0.83, "0": 2.36}, "formation_energy_with_fermi_level_in_mid_gap_eV": 1.25, "growth_for_these_energies": {"favours_the_defect": "most", "chemical_potentials_from_elements_at_0_K_eV": {"Cl": -1.2, "O": -2.28}, "in_equilibrium_with": ["Cl₂ gas at 1000 K and 1 bar", "solid V₅O₉", "solid ScOCl (structure by analogy)"]}, "unpaired_electrons": {"+1": 0, "0": 1}, "capture_of_a_carrier": {"charge_before": 0, "captures": "hole", "zero_phonon_line_eV": 3.19, "relaxation_energy_eV": 1.01, "mean_phonon_energy_meV": 81, "huang_rhys_factor": null, "classical_barrier_to_nonradiative_capture_eV": null, "emission_peak_if_radiative_eV": 2.18, "emission_width_at_300_K_eV": 0.7}}, "structure": {"origin_choice": 2, "cell": {"a": 6.781, "c": 6.116}, "sites": [["Sc", "4a", 0, 0.75, 0.125], ["V", "4b", 0, 0.25, 0.375], ["O", "16h", 0, 0.0571, 0.197]], "relaxed_in": "r²SCAN", "starting_structure": "a measured one from the Crystallography Open Database"}, "ground_state": {"method": "r²SCAN", "program": "our DFT code", "energy_above_hull_meV_per_atom": 0, "magnetic_order": "none"}, "notes_on_the_results": {"notes": ["Aligned by the mean electrostatic potential, HSE06's valence-band top lies 0.65 eV below r²SCAN's, and its conduction-band bottom 0.53 eV above r²SCAN's, whose gap is 2.99 eV with the supercell's settings. Unless it is said below, a deep level stays put while those edges move, so its depth changes by that edge's shift.", "The formation energies and levels are from single points in our DFT code with r²SCAN, at the same k-point, on the structures that VASP relaxed: the perfect cell's and the defect's at charges of +1 and 0. The elements' energies are our DFT code's too, as the chemical potentials are. The structures, the spins, the orbitals that decide which states count, the changes in the larger supercell and the relaxation that follows a capture are VASP's. So are r²SCAN's own gap and band edges above.", "With r²SCAN, VASP also relaxed the states that are stable or nearly so in a larger supercell, of 192 atoms whose images lie 13.6 Å apart, and corrected them likewise. That changed their energies by +0.06 eV at +1 and −0.08 eV at 0. The results include those changes, while the structures, the relaxation that follows a capture and any other state's energy are the first cell's. Counting from the valence-band top, the first cell alone gave (+1/0) at 3.33 eV. A still larger cell might move (+1/0) by up to as much again, either way.", "At a charge of +1, it has 1 V at 2.12 Å and 2 Sc at 2.49 to 2.62 Å, where O had 1 V at 1.70 Å and 2 Sc at 2.13 to 2.36 Å. At a charge of 0, with one unpaired electron and 84% of the atoms' spin on one V, it has 1 V at 2.18 Å and 2 Sc at 2.46 to 2.61 Å, where O had 1 V at 1.70 Å and 2 Sc at 2.13 to 2.36 Å.", "At a charge of 0 the defect can capture a hole from the valence-band top, which frees 3.19 eV. The atoms then move, by 2.4 amu^½ Å in mass-weighted distance, and give 1.01 eV to phonons, so the emission peaks at 2.18 eV. Of that relaxation, 0.29 eV is the correction for the cell's size, mostly for the ions' polarisation beyond it. The motion and its forces are only those within the cell. By the forces that set off that motion, the phonons' mean energy is 81 meV. That makes the band 0.67 eV wide at half its height in the cold, and 0.70 eV at 300 K. The classical barrier to capture and the Huang–Rhys factor are too sensitive to the small forces that were left on the initial structure to be given. Any error in HSE06's gap passes into these energies. Stiff modes rule the phonons' mean energy, so a Huang–Rhys factor made from it would be a lower bound. In our tests in GaN, this method's emission peaks were 0.15 to 0.9 eV too low.", "At a charge of −1 the extra electrons spread widely from each of the search's usual starting structures that settled in PBEsol, whose conduction band lies too low. So three distorted starting structures were relaxed again at a k-point where that band lies 0.33 eV higher. None gave a settled structure with those electrons localised in the gap. A DX centre isn't ruled out.", "Cl₂ and O₂ are taken as no richer than at 1000 K and 1 bar, and all else is at 0 K. With the Fermi level less than 0.83 eV above the valence-band top its energy is below zero, so it would form until it had pushed the Fermi level back."]}, "run_times": {"this_property": ["Our DFT code, r²SCAN single point, 4 runs: from 4 s (12 atoms, 4×4×4 k-mesh) to 55 s (72 atoms, 1 k-point, spin-polarised) on 4 vCPUs (Intel Xeon), summing to 2.2 min.", "Our DFT code, HSE06 single point (12 atoms, 32 k-points): 7 s on 16 vCPUs (AMD EPYC).", "Our DFT code, r²SCAN single point with band energies (12 atoms, 5×5×5 k-mesh, bands at 4 k-points): 4 s on 4 vCPUs (Intel Xeon).", "Our DFT code, r²SCAN DFPT Γ-point phonons, permittivity and Born charges with their ground state (12 atoms, 4×4×4 k-mesh, further k-points of its own for the field's response): 4 s on one H100 GPU.", "pydefect, finite-size charge corrections, 9 runs: 2 to 3 s each on 4 vCPUs, summing to 19 s.", "Its runs, timed or not, include those on the perfect crystal, and any on an element, but not those behind its hull of competing phases."]}}